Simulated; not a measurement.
{"material": "amorphous Ga₃₁In₂₉Sn₂₁Zn₁₉ oxide", "nominal_atomic_percent": {"Ga": 12.35, "In": 11.55, "O": 60.16, "Sn": 8.37, "Zn": 7.57}, "how_its_cells_were_made": "The learned potential PET-MAD-S 1.6 cooled 6 melts of about 100 atoms (starting temperature 3400 to 4200 K) at 75 to 92 K/ps, with its pressure corrected to DFT's, to 45% of their starting temperature, and then to 300 K in a few ps. VASP, in r²SCAN+rVV10 without spin, then relaxed each glass's atoms and volume at 0 K. Springs kept the hot anions from pairing. So fast a quench leaves more disorder than a real glass has, and the composition may really crystallise or unmix.", "cell": "Number 2 of 6. One cell's values scatter about the glass's.", "atoms_in_the_cell": {"Ga": 13, "In": 11, "O": 61, "Sn": 9, "Zn": 7}, "structure": {"method": "A learned potential's quench, last relaxed in r²SCAN+rVV10 by our DFT code.", "cubic_cell_side_angstrom": 10.747, "positions_angstrom": {"Ga": [[9.03, 8.76, 5.45], [2.42, 1.02, 8.57], [6.39, 8.12, 6.21], [9.18, 0.83, 7.87], [2.97, 3.22, 6.06], [4.93, 9.01, 1.09], [6.2, 1.61, 8.24], [3.86, 6.13, 5.31], [1.56, 2.28, 0.61], [3.24, 4.77, 10.17], [3.37, 6.82, 2.05], [9.47, 2.69, 10.69], [5.74, 1.1, 2.67]], "In": [[5.35, 9.28, 8.75], [7.73, 10.61, 10.73], [10.39, 8.84, 8.4], [4.57, 1.83, 10.7], [5.9, 0.37, 5.56], [0.06, 3.45, 7.4], [2.82, 8.99, 6.69], [5.44, 5.49, 8.19], [6.01, 3.63, 5.48], [0.77, 8.44, 3.7], [8.82, 5.83, 4.62]], "O": [[1.61, 10.52, 7.5], [1.69, 1.87, 4.74], [6.95, 4.58, 7.12], [5.33, 2.84, 1.77], [8.22, 3.32, 1.15], [1.91, 9.86, 4.82], [2.84, 2.99, 10.28], [4.47, 0.32, 3.82], [1.4, 0.8, 10.28], [7.91, 7.45, 3.23], [4.08, 3.07, 4.5], [3.47, 7.97, 0.54], [8.99, 9.05, 0.9], [0.24, 3.52, 0.63], [3.5, 6.07, 8.92], [6.97, 4.86, 4.05], [9.54, 2.54, 8.91], [9.78, 9.58, 3.94], [10.31, 5.39, 7.82], [5.47, 7.0, 5.12], [4.91, 9.54, 6.57], [8.12, 7.2, 6.18], [6.65, 2.15, 10.02], [10.46, 7.26, 5.11], [4.24, 0.81, 8.95], [2.11, 2.62, 7.62], [9.5, 3.99, 5.57], [6.44, 8.65, 0.02], [9.62, 1.05, 0.89], [4.18, 4.74, 6.47], [7.33, 0.26, 2.09], [10.08, 4.97, 3.18], [6.78, 1.85, 4.24], [7.64, 1.4, 6.95], [5.05, 4.15, 9.83], [8.96, 7.47, 9.08], [6.56, 5.97, 1.29], [4.11, 5.63, 3.51], [3.63, 5.14, 1.2], [10.25, 1.64, 6.57], [2.77, 1.89, 1.98], [7.44, 5.51, 9.69], [6.04, 7.48, 7.94], [1.44, 4.39, 5.73], [2.51, 7.27, 5.53], [1.55, 6.98, 2.43], [9.55, 10.52, 9.39], [9.85, 1.96, 3.77], [1.28, 10.12, 2.19], [4.85, 7.97, 2.61], [3.38, 8.97, 8.76], [1.24, 7.59, 7.89], [4.88, 0.08, 1.12], [9.72, 9.86, 6.76], [9.65, 6.11, 0.61], [7.23, 9.5, 5.25], [0.73, 8.63, 10.28], [1.68, 4.13, 2.8], [1.47, 5.81, 10.52], [5.15, 2.05, 6.74], [6.84, 10.63, 8.83]], "Sn": [[0.09, 10.22, 0.49], [0.31, 3.49, 4.23], [6.67, 4.16, 0.26], [6.16, 6.52, 3.24], [7.98, 7.18, 0.13], [0.48, 5.4, 1.62], [2.49, 0.51, 3.45], [2.34, 7.57, 9.65], [3.65, 3.75, 2.7]], "Zn": [[0.63, 0.3, 5.86], [0.88, 6.31, 6.4], [8.27, 9.33, 2.79], [8.52, 1.83, 2.49], [8.31, 5.91, 7.76], [10.43, 6.04, 9.57], [8.64, 2.16, 5.36]]}}, "density": {"method": "The volume that VASP's r²SCAN+rVV10 gave after the learned potential's quench.", "known_error": "It was 4% from the measured density (root mean square) in 45 oxide glasses and dense films.", "g_per_cm3": 6.25}, "thermal_conductivity": {"method": "Calculated by the harmonic theory of Allen and Feldman, in r²SCAN+rVV10 without spin, by our plane-wave PAW DFT code. That relaxed the cell's atoms again at its volume, to 0.003 eV/Å, and found its force constants by perturbation theory, at 500 eV and Γ. They were interpolated to 4×4×4 wavevectors, with the long-ranged forces of the Born charges. A mode's diffusivity sums its couplings to the others by the heat flux, and we gave that sum's delta function a Gaussian's standard deviation of 1 meV, which is four spacings of the lower half of the modes. The modes have Bose–Einstein statistics, and the structure is frozen at every temperature. Anharmonicity, the long free paths of sound waves, any electrons' heat and a film's interfaces are left out.", "known_error": "It usually reads low, and it failed its check on films. For about 55 bulk oxide glasses at room temperature, it gave a median 0.8 of the measured value, and 0.65 to 1.1 for eight in ten. About a quarter of those were measured as diffusivities, which we multiplied by our own heat capacities. For 19 oxide and nitride films the median was 0.8 too, but that range was 0.5 to 1.6, and it predicted the changes between one laboratory's films no better than assuming none. In–Zn and In–Ga–Zn oxides read 0.45 to 0.75, and no oxide of Hf or Zr could be checked. Other temperatures are nearly unchecked, and the cold values can be much lower still, as Si₃N₄'s was at 100 K.", "at_300_k_w_per_m_k": 0.847, "along_x_y_and_z_at_300_k_w_per_m_k": [0.853, 0.824, 0.866], "by_temperature_w_per_m_k": {"100 K": 0.466, "150 K": 0.62, "200 K": 0.726, "250 K": 0.798, "300 K": 0.847, "400 K": 0.907, "500 K": 0.94, "600 K": 0.959}}, "dielectric_response": {"method": "Perturbation theory in r²SCAN+rVV10 by our DFT code, on a shifted 2×2×2 mesh, with the ions' part from the harmonic modes at Γ. One soft mode can dominate that part in a cell.", "known_error": "These weren't themselves checked against measurements. In 356 oxide cells both constants were a median 2% above those of a method in VASP, whose static constant erred by about 25% against measured oxides. That one was 1.6 to 1.8 times too high for five of nine films with much La or Zr, and only 0.4 to 0.6 of the four highest measured constants, those of Nb₂O₅, SrTa₂O₆, LaLuO₃ and a bismuth borate.", "electronic_dielectric_constant": 4.19, "static_dielectric_constant": 14.9, "mean_born_charges_e": {"Ga": 2.99, "In": 3.28, "O": -2.09, "Sn": 4.1, "Zn": 2.22}}, "run_times": ["r²SCAN+rVV10 relaxation, perturbation theory with a field and Allen–Feldman sums in our DFT code (101 atoms): 569 s on 16 vCPUs (AMD EPYC)."]}